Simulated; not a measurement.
{"formula": "C15H16N2O3", "space_group": "P-1", "property": "electric field gradients and quadrupole couplings", "method": {"name": "r²SCAN+rVV10", "program": "dft", "known_error": "In our tests on 74 crystals, 83 quadrupole couplings of various elements lay typically 10% from the measured ones, and within 25% four times in five, though small ones can be far off."}, "notes": ["The gradients are for atoms at rest. Vzz is the tensor's principal value of largest size. A coupling is the size of eQVzz/h, for the isotope's tabulated quadrupole moment Q (Stone, IAEA, INDC(NDS)-0833, 2021). A site's number counts its element's sites in the structure's order.", "Our tests had no ²H, and no ¹⁴N in a molecule. Where water or a CH₃, NH₃ or NH₄ group turns, a measured coupling is an average, and can be far smaller.", "The remaining notes are on the crystal's structure and ground state.", "In a crystal of molecules, the gap in r²SCAN+rVV10 was typically 35 to 45% narrower than by G₀W₀ in our tests."], "values": {"sites": {"C1": {"Vzz_1e21_V_per_m2": 2.9, "asymmetry": 0.16}, "C2": {"Vzz_1e21_V_per_m2": 3.11, "asymmetry": 0.21}, "C3": {"Vzz_1e21_V_per_m2": 3.15, "asymmetry": 0.07}, "C4": {"Vzz_1e21_V_per_m2": 1.33, "asymmetry": 0.12}, "C5": {"Vzz_1e21_V_per_m2": 3.26, "asymmetry": 0.2}, "C6": {"Vzz_1e21_V_per_m2": -3.04, "asymmetry": 0.49}, "C7": {"Vzz_1e21_V_per_m2": -2.77, "asymmetry": 0.29}, "C8": {"Vzz_1e21_V_per_m2": 3.48, "asymmetry": 0.59}, "C9": {"Vzz_1e21_V_per_m2": -3.23, "asymmetry": 0.32}, "C10": {"Vzz_1e21_V_per_m2": 3.52, "asymmetry": 0.36}, "C11": {"Vzz_1e21_V_per_m2": 1.97, "asymmetry": 0.12}, "C12": {"Vzz_1e21_V_per_m2": 3.13, "asymmetry": 0.02}, "C13": {"Vzz_1e21_V_per_m2": 3.2, "asymmetry": 0.21}, "C14": {"Vzz_1e21_V_per_m2": -2.4, "asymmetry": 0.47}, "C15": {"Vzz_1e21_V_per_m2": 3.33, "asymmetry": 0.23}, "H1": {"Vzz_1e21_V_per_m2": 2.68, "asymmetry": 0.03, "isotope": "2H", "quadrupole_coupling_size_MHz": 0.185, "highest_NQR_line_MHz": 0.14}, "H2": {"Vzz_1e21_V_per_m2": 2.79, "asymmetry": 0.07, "isotope": "2H", "quadrupole_coupling_size_MHz": 0.192, "highest_NQR_line_MHz": 0.148}, "H3": {"Vzz_1e21_V_per_m2": 2.63, "asymmetry": 0.07, "isotope": "2H", "quadrupole_coupling_size_MHz": 0.182, "highest_NQR_line_MHz": 0.14}, "H4": {"Vzz_1e21_V_per_m2": 2.88, "asymmetry": 0.06, "isotope": "2H", "quadrupole_coupling_size_MHz": 0.199, "highest_NQR_line_MHz": 0.152}, "H5": {"Vzz_1e21_V_per_m2": 2.88, "asymmetry": 0.04, "isotope": "2H", "quadrupole_coupling_size_MHz": 0.199, "highest_NQR_line_MHz": 0.151}, "H6": {"Vzz_1e21_V_per_m2": 2.68, "asymmetry": 0.08, "isotope": "2H", "quadrupole_coupling_size_MHz": 0.185, "highest_NQR_line_MHz": 0.143}, "H7": {"Vzz_1e21_V_per_m2": 2.71, "asymmetry": 0.07, "isotope": "2H", "quadrupole_coupling_size_MHz": 0.187, "highest_NQR_line_MHz": 0.144}, "H8": {"Vzz_1e21_V_per_m2": 2.88, "asymmetry": 0.04, "isotope": "2H", "quadrupole_coupling_size_MHz": 0.199, "highest_NQR_line_MHz": 0.151}, "H9": {"Vzz_1e21_V_per_m2": 2.75, "asymmetry": 0.03, "isotope": "2H", "quadrupole_coupling_size_MHz": 0.19, "highest_NQR_line_MHz": 0.144}, "H10": {"Vzz_1e21_V_per_m2": 2.8, "asymmetry": 0.09, "isotope": "2H", "quadrupole_coupling_size_MHz": 0.194, "highest_NQR_line_MHz": 0.149}, "H11": {"Vzz_1e21_V_per_m2": 2.9, "asymmetry": 0.07, "isotope": "2H", "quadrupole_coupling_size_MHz": 0.2, "highest_NQR_line_MHz": 0.154}, "H12": {"Vzz_1e21_V_per_m2": 2.8, "asymmetry": 0.07, "isotope": "2H", "quadrupole_coupling_size_MHz": 0.194, "highest_NQR_line_MHz": 0.149}, "H13": {"Vzz_1e21_V_per_m2": 2.89, "asymmetry": 0.04, "isotope": "2H", "quadrupole_coupling_size_MHz": 0.2, "highest_NQR_line_MHz": 0.152}, "H14": {"Vzz_1e21_V_per_m2": 2.63, "asymmetry": 0.08, "isotope": "2H", "quadrupole_coupling_size_MHz": 0.182, "highest_NQR_line_MHz": 0.14}, "H15": {"Vzz_1e21_V_per_m2": 2.75, "asymmetry": 0.07, "isotope": "2H", "quadrupole_coupling_size_MHz": 0.19, "highest_NQR_line_MHz": 0.146}, "H16": {"Vzz_1e21_V_per_m2": 2.71, "asymmetry": 0.06, "isotope": "2H", "quadrupole_coupling_size_MHz": 0.187, "highest_NQR_line_MHz": 0.143}, "O1": {"Vzz_1e21_V_per_m2": 17.2, "asymmetry": 0.67, "isotope": "17O", "quadrupole_coupling_size_MHz": 10.6, "highest_NQR_line_MHz": 2.97}, "O2": {"Vzz_1e21_V_per_m2": -14.7, "asymmetry": 0.42, "isotope": "17O", "quadrupole_coupling_size_MHz": 9.12, "highest_NQR_line_MHz": 2.65}, "O3": {"Vzz_1e21_V_per_m2": -12.6, "asymmetry": 0.58, "isotope": "17O", "quadrupole_coupling_size_MHz": 7.81, "highest_NQR_line_MHz": 2.22}, "N1": {"Vzz_1e21_V_per_m2": -6.38, "asymmetry": 0.12, "Vzz_axis": "at 89° to its shortest bond (to C)", "isotope": "14N", "quadrupole_coupling_size_MHz": 3.15, "highest_NQR_line_MHz": 2.46}, "N2": {"Vzz_1e21_V_per_m2": -10.1, "asymmetry": 0.07, "Vzz_axis": "at 88° to its shortest bond (to C)", "isotope": "14N", "quadrupole_coupling_size_MHz": 4.98, "highest_NQR_line_MHz": 3.82}}}, "structure": {"cell": {"a": 7.828, "b": 8.194, "c": 11.063, "alpha": 98.81, "beta": 111.81, "gamma": 96.19}, "sites": [["C", "2i", 0.0069, 0.0558, 0.3199], ["C", "2i", 0.0132, 0.8235, 0.758], ["C", "2i", 0.1489, 0.0324, 0.6715], ["C", "2i", 0.1626, 0.8608, 0.075], ["C", "2i", 0.1675, 0.6279, 0.4495], ["C", "2i", 0.1914, 0.7916, 0.8247], ["C", "2i", 0.2051, 0.6964, 0.027], ["C", "2i", 0.2324, 0.5728, 0.099], ["C", "2i", 0.2599, 0.5184, 0.8589], ["C", "2i", 0.2712, 0.4119, 0.0548], ["C", "2i", 0.2847, 0.3934, 0.9279], ["C", "2i", 0.3258, 0.9984, 0.7393], ["C", "2i", 0.3483, 0.8765, 0.8158], ["C", "2i", 0.3787, 0.6431, 0.3302], ["C", "2i", 0.4889, 0.2911, 0.4304], ["H", "2i", 0.0134, 0.8626, 0.0254], ["H", "2i", 0.0573, 0.6294, 0.3546], ["H", "2i", 0.1057, 0.2432, 0.2303], ["H", "2i", 0.1451, 0.0303, 0.374], ["H", "2i", 0.1344, 0.1286, 0.613], ["H", "2i", 0.147, 0.5045, 0.474], ["H", "2i", 0.1596, 0.723, 0.527], ["H", "2i", 0.1966, 0.8798, 0.1813], ["H", "2i", 0.2394, 0.9656, 0.0551], ["H", "2i", 0.2765, 0.509, 0.7654], ["H", "2i", 0.3203, 0.2793, 0.8879], ["H", "2i", 0.3663, 0.3224, 0.4461], ["H", "2i", 0.4459, 0.0698, 0.7332], ["H", "2i", 0.4846, 0.8444, 0.8662], ["H", "2i", 0.4633, 0.1567, 0.3879], ["H", "2i", 0.487, 0.6408, 0.6406], ["O", "2i", 0.2133, 0.6005, 0.2196], ["O", "2i", 0.2921, 0.3007, 0.1226], ["O", "2i", 0.4688, 0.3371, 0.677], ["N", "2i", 0.2166, 0.6659, 0.9048], ["N", "2i", 0.3497, 0.664, 0.4435]], "relaxed_in": "r²SCAN+rVV10", "starting_structure": "a measured one from the Crystallography Open Database"}, "ground_state": {"method": "r²SCAN+rVV10", "program": "dft", "energy_above_hull_meV_per_atom": 193, "magnetic_order": "none"}, "notes_on_the_results": {"notes": ["By Löwdin's projections, N1's p orbital along the axis of Vzz holds 1.49 electrons, and the two across it 1.19 each on average; N2's p orbital along the axis of Vzz holds 1.62 electrons, and the two across it 1.17 each on average. These counts move charge from anions to cations, so they compare only between sites with like neighbours, and to about 0.03 electron. In our tests such counts followed large changes of a gradient, but not always those of about 10%.", "The remaining notes are on the crystal's structure and ground state.", "Its volume ends 5% smaller than in the measured structure from which it began. The calculation leaves out thermal and zero-point expansion."]}, "run_times": {"this_property": ["r²SCAN+rVV10 single point with electric field gradients (72 atoms, 72 k-points): 20 s on 16 vCPUs (AMD EPYC).", "r²SCAN+rVV10 single point (72 atoms, 72 k-points): 33 s on 16 vCPUs (AMD EPYC).", "Together these used 14 vCPU-minutes."]}}